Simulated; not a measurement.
{"formula": "Sr2MgBiSb", "space_group": "Cmc2_1", "property": "electronic permittivity and Born charges", "method": {"name": "HSE06 perturbation theory, with the ions held, on the structure from r²SCAN+rVV10", "program": "dft", "known_error": "In our tests of HSE06 on 19 crystals without moments, the electronic permittivity was typically 2% from the measured one, and at worst 35% too low."}, "notes": ["The indices and the reflectance, at normal incidence, hold well below the gap and above the vibrations, and the polarisability is by Clausius and Mossotti's relation. A single permittivity is a mean over directions, and the single index and the reflectance follow from the mean electronic permittivity. The principal indices are listed lowest first, and the birefringence is their spread.", "Tensors have x along a and y in the plane of a and b, and a Born tensor is that of the atom at its site's listed position, with a row for each direction of the field. An element's sites are numbered in the structure's order.", "The structure's stability wasn't tested in HSE06.", "The values leave out spin–orbit coupling.", "The remaining notes are on the crystal's structure and ground state.", "Without spin–orbit coupling, the gap in r²SCAN+rVV10 of a compound of Pb, Bi or Po can be far wider than the real one, as it is in PbTe and Bi₂Te₃.", "With spin–orbit coupling a gap in r²SCAN+rVV10 is usually too narrow, so it needn't be nearer the real one than the gap without."], "caution": "Some of these results are doubtful; see the notes after them.", "values": {"electronic_permittivity": 9.24, "refractive_index": 3.04, "principal_refractive_indices": [3.01, 3.027, 3.082], "birefringence": 0.073, "reflectance_below_the_gap": 0.255, "electronic_polarisability_Å3_per_formula_unit": 30.0, "electronic_permittivity_tensor": [[9.5, 0, 0], [0, 9.16, 0], [0, 0, 9.06]], "born_charges_e": [{"site": "Sr1", "mean": 2.01, "tensor": [[2.31, 0, 0], [0, 1.55, -0.19], [0, -0.17, 2.18]]}, {"site": "Sr2", "mean": 2.46, "tensor": [[2.35, 0, 0], [0, 2.98, -0.34], [0, -0.46, 2.04]]}, {"site": "Mg", "mean": 1.69, "tensor": [[2.03, 0, 0], [0, 1.49, -0.13], [0, 0.15, 1.56]]}, {"site": "Bi", "mean": -2.93, "tensor": [[-3.24, 0, 0], [0, -3.0, -0.17], [0, -0.02, -2.54]]}, {"site": "Sb", "mean": -3.23, "tensor": [[-3.45, 0, 0], [0, -3.01, 0.45], [0, 0.26, -3.23]]}]}, "structure": {"cell": {"a": 4.822, "b": 18.128, "c": 7.845}, "sites": [["Sr", "4a", 0, 0.0262, 0], ["Sr", "4a", 0, 0.1993, 0.3149], ["Mg", "4a", 0, 0.4051, 0.1557], ["Bi", "4a", 0, 0.173, 0.7501], ["Sb", "4a", 0, 0.4371, 0.7875]], "relaxed_in": "r²SCAN+rVV10", "starting_structure": "a calculated one from the Open Quantum Materials Database"}, "ground_state": {"method": "r²SCAN+rVV10", "program": "dft", "energy_above_hull_meV_per_atom": 0, "magnetic_order": "none"}, "notes_on_the_results": {"notes": ["Those differ slightly, which adds to the error of any difference between the runs, and can by itself fail a check.", "The field's first k-mesh was too coarse, so HSE06's response is from a finer one.", "Where the gap without exact exchange is narrow or closed, as it is here, HSE06's electronic permittivity can be far off."]}, "run_times": {"this_property": ["HSE06 single point (10 atoms, 24 k-points): 33 s on 16 vCPUs (Intel Xeon).", "HSE06 DFPT permittivity and Born charges with their ground state (10 atoms, 24 k-points): 17 min on 32 vCPUs (Intel Xeon).", "r²SCAN DFPT permittivity and Born charges with their ground state (10 atoms, 24 k-points): 93 s on 16 vCPUs (Intel Xeon).", "r²SCAN DFPT permittivity and Born charges with their ground state (10 atoms, 80 k-points, 270-point k-mesh for the density and further k-points of its own for the field's response): 85 s on 16 vCPUs (AMD EPYC).", "HSE06 DFPT permittivity and Born charges with their ground state (10 atoms, 135 k-points, further k-points of its own for the field's response): 15 min on 32 vCPUs (Intel Xeon).", "Together these used 18 vCPU-hours."]}}